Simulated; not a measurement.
{"material": "amorphous SiO₂/largely crystalline HfO₂ with an oxide layer of 50% Dy and 50% Zr, at 3.6×10¹⁴ cations/cm²", "family": "thinner and thicker dipole layers between amorphous silica and largely crystalline hafnia", "design": {"dopant": "Dy", "codopant": "Zr", "share": 50, "cations": 4}, "added_cations_1e14_per_cm2": {"Dy": 1.81, "Zr": 1.81}, "method": "Learned potentials made this structure. NEP89 quenched the two films, and PET-MAD relaxed them, and then, with every mass set to 25 u, melted the middle of the stack at 5000 K, held it at 3200 K for 4.5 ps, cooled it to 1400 K in 9 ps and then to 100 K, and relaxed it. r²SCAN in our DFT code at 500 eV (PAW, Γ point, dipole correction) then relaxed it for up to 12 steps, towards 0.12 eV/Å. Atoms tagged 0 stayed where the potentials put them, and those tagged 2 moved as one body. The undoped stacks' and crystalline oxides' values were calculated beforehand in our DFT code, with the same PAW files. A threshold shift is the vacuum step of a blank, which is the same stack with a layer of HfO₂, less this stack's. The learned potential is poor for open 4f shells, so it melted Y in place of Dy, and only the DFT relaxation tells the two apart. There Dy is trivalent, with its 4f electrons held in the core, so their levels are left out of the gap. The blank's layer has as many cations as this one. What HSE06 adds to the blank is taken from a blank with eight. No cell was tested for whether bonds still join the silica to the hafnia.", "check_against_measurements": "At this dose the method failed its check. With La, Al and Y, mean shifts from the blank were 0.165 V off, where predicting no shift gives 0.166, though the three came out in the measured order. From the stack with no layer, which wasn't the check's zero, they were 0.05 V off. The measured values were interpolated or scaled from other doses, and the other elements and quantities are unchecked at this one. Measured with Dy alone, in other stacks: about −0.25 V from a 1 nm cap, of which an unknown share reached the interface (Van Elshocht et al., Journal of Vacuum Science and Technology B 27, 209, 2009). No measured shift was compared for Zr.", "limits": "There is no silicon channel, gate metal or fixed charge, and the layer was put at the interface by hand. The potentials have no explicit long-range electrostatics. PET-MAD's energies favour large dipoles more than r²SCAN's do, so it probably exaggerates differences between layers. The slab's free faces can set its gap. The melt's height is fixed by an assumed volume for each oxide, which the added thickness mostly repeats.", "note": "This is one small glass. Its step scatters from glass to glass by 0.6 to 1.2 V, depending on the layer, so only the mean of many is a prediction. A state's shares are as our DFT code divides it among the atoms, and another division would give other shares.", "caution": "Some of these results are doubtful; see the notes after them.", "zero_of_the_shifts": "The blank only adds HfO₂ to HfO₂, which should shift nothing, yet its vacuum step lies 0.21 ± 0.05 V from that of the stack with no layer, for an unknown cause. So the zero of these shifts is unsure by about that much, and those from the blank were mostly more negative than the measured ones. This layer's mean shift is negative from the blank and positive from the stack with no layer, so the calculation doesn't show which way it moves a threshold.", "threshold_shift_of_all_cells_V": {"mean": -0.064, "standard_error": 0.065, "cells": 128, "mean_from_the_stack_with_no_layer": 0.15}, "r2SCAN": {"vacuum_step_hafnia_less_silica_eV": 0.033, "slab_gap_eV": 4.291, "highest_filled_state_shares": {"Si": 0.0, "O": 0.96, "Hf": 0.04, "Zr": 0.0, "Dy": 0.0}, "lowest_empty_state_shares": {"Si": 0.01, "O": 0.31, "Hf": 0.14, "Zr": 0.54, "Dy": 0.01}, "threshold_shift_V": -0.531, "largest_force_left_eV_per_angstrom": 0.092, "dopants": {"Dy": {"effective_coordination_number": 5.8, "oxygen_bond_angstrom": 2.316, "share_of_its_oxygens_on_Si": 0.46, "share_of_its_oxygens_on_Hf": 0.85}, "Zr": {"effective_coordination_number": 6.36, "oxygen_bond_angstrom": 2.172, "share_of_its_oxygens_on_Si": 0.46, "share_of_its_oxygens_on_Hf": 0.69}}, "Si_O_Si_bridges": 43, "oxygens_on_one_Si": 10, "O_O_bonds": 0}, "structure_from_the_learned_potentials": {"cell_angstrom": [10.5, 10.5, 29.0], "elements": "Si O O Si Si Si Si O O Si Si O Si O O O O O O Si O O Si O O O O Si O Si O Si O O O O O O Si O O O Si O Si O Si Si O Si O Si Si O O Si O O O O O O O Si O Si O O O O O O O O O O Hf O O O O O O Hf Hf O Hf Hf Hf Hf O Hf O O Hf Hf Hf O O O O O O Hf Hf O O O O O O O Hf O O Hf O O O O O Hf O Hf O O O O O O O Hf O Hf O Hf Hf O O O Hf O Hf Hf Zr O O Dy O O O O O Dy Zr", "tags": "11100111110010101000110110011010100010101011100001110010100110110111010111121121121111111211121121112122112111212211122121112212122112112111221111111111111", "positions_angstrom": [[9.796, 0.737, 13.692], [4.479, 4.889, 10.675], [3.059, 8.004, 11.09], [3.596, 3.694, 6.733], [5.059, 10.08, 8.553], [7.581, 4.792, 12.07], [1.714, 7.403, 11.76], [9.825, 0.076, 12.243], [9.975, 2.346, 13.607], [4.467, 9.338, 14.273], [6.963, 6.134, 8.32], [6.933, 4.547, 8.611], [9.822, 9.47, 11.096], [4.485, 0.013, 5.342], [8.671, 4.519, 13.269], [4.47, 0.942, 7.856], [2.42, 1.902, 13.475], [0.477, 1.61, 8.0], [4.698, 9.013, 7.405], [1.615, 8.083, 7.191], [3.575, 4.093, 13.125], [10.181, 5.732, 9.481], [4.222, 6.594, 6.685], [0.134, 3.928, 11.565], [7.929, 3.758, 10.877], [10.227, 4.294, 7.342], [6.672, 10.283, 8.719], [4.386, 8.866, 11.333], [5.082, 1.944, 13.482], [5.058, 1.201, 6.339], [8.379, 0.29, 14.394], [3.952, 9.093, 5.941], [10.006, 10.388, 9.793], [4.401, 7.62, 5.405], [2.312, 8.982, 5.982], [0.42, 6.954, 7.119], [1.711, 7.322, 13.391], [8.428, 6.353, 7.617], [4.354, 3.431, 9.894], [5.656, 6.439, 7.428], [0.464, 8.335, 11.283], [4.059, 3.789, 8.28], [3.739, 2.455, 12.747], [3.597, 2.513, 11.072], [7.208, 3.25, 9.507], [4.502, 2.638, 5.888], [7.608, 0.792, 7.82], [0.862, 3.185, 7.817], [8.03, 2.126, 8.692], [7.236, 7.656, 10.977], [3.886, 0.051, 15.178], [0.733, 4.824, 10.341], [9.959, 5.845, 7.858], [2.048, 3.235, 6.716], [8.355, 8.787, 11.084], [10.395, 0.1, 8.253], [6.897, 7.218, 9.482], [1.39, 3.783, 9.243], [3.802, 5.15, 6.084], [4.472, 9.812, 10.02], [4.152, 9.667, 12.729], [8.996, 0.065, 7.391], [0.47, 4.878, 14.139], [4.61, 5.089, 12.301], [0.916, 9.347, 7.992], [10.224, 3.85, 13.122], [5.774, 2.639, 9.878], [5.815, 8.133, 11.568], [6.688, 1.162, 6.504], [1.657, 5.906, 11.104], [2.917, 7.122, 7.6], [7.807, 6.342, 11.724], [0.564, 5.638, 18.608], [8.986, 10.086, 19.021], [9.103, 7.44, 19.815], [6.781, 0.288, 23.658], [9.113, 5.858, 15.02], [5.624, 0.163, 17.306], [8.711, 6.065, 22.018], [9.22, 4.168, 16.298], [6.055, 9.242, 14.711], [9.975, 4.024, 21.276], [6.102, 6.263, 17.706], [8.201, 8.894, 15.266], [2.027, 7.002, 18.257], [0.861, 0.598, 19.332], [3.688, 10.339, 17.634], [7.866, 3.228, 17.709], [0.25, 2.356, 20.298], [5.308, 5.865, 22.527], [8.108, 4.955, 18.7], [5.63, 2.378, 20.706], [7.26, 6.7, 15.0], [3.621, 9.456, 22.486], [7.074, 0.046, 18.713], [10.374, 5.961, 20.676], [7.647, 7.643, 21.311], [3.376, 7.712, 20.044], [6.885, 2.056, 19.105], [9.569, 7.763, 14.295], [6.693, 4.866, 23.501], [2.311, 4.169, 16.208], [0.413, 7.566, 21.782], [5.541, 9.907, 22.467], [5.078, 7.132, 19.195], [6.626, 8.453, 19.55], [7.455, 2.731, 21.568], [6.096, 6.225, 20.708], [0.582, 2.046, 16.436], [1.673, 3.318, 18.96], [2.033, 2.528, 21.402], [9.42, 6.786, 16.721], [2.785, 0.6, 21.23], [6.106, 7.935, 22.638], [1.821, 6.861, 16.238], [8.105, 6.873, 18.135], [1.821, 10.226, 16.745], [6.426, 0.32, 20.85], [4.667, 4.152, 21.504], [4.142, 8.262, 17.624], [3.554, 6.596, 23.029], [2.972, 4.134, 20.318], [3.73, 0.282, 19.538], [10.206, 0.525, 17.591], [8.589, 9.322, 21.929], [9.933, 0.856, 21.373], [9.732, 2.646, 18.534], [8.945, 2.452, 23.607], [0.647, 0.174, 14.41], [1.881, 5.691, 20.995], [4.501, 1.342, 22.054], [0.575, 3.921, 17.31], [8.136, 1.143, 17.079], [8.223, 0.981, 22.488], [4.44, 5.527, 15.807], [10.31, 9.375, 20.52], [8.347, 4.108, 22.703], [6.08, 3.25, 16.595], [3.572, 5.496, 18.656], [4.456, 3.138, 19.17], [2.504, 7.724, 21.785], [1.499, 9.655, 21.534], [4.187, 3.859, 17.221], [2.142, 1.37, 15.36], [5.56, 7.275, 15.989], [4.166, 6.41, 13.042], [0.942, 8.37, 19.043], [0.957, 8.62, 15.201], [6.115, 4.588, 12.665], [9.76, 9.461, 16.388], [3.841, 7.982, 14.922], [3.606, 1.929, 16.752], [7.218, 8.469, 16.99], [6.02, 1.313, 15.387], [2.797, 5.848, 14.613]]}, "structure_after_r2SCAN": {"cell_angstrom": [10.5, 10.5, 29.0], "elements": "Si O O Si Si Si Si O O Si Si O Si O O O O O O Si O O Si O O O O Si O Si O Si O O O O O O Si O O O Si O Si O Si Si O Si O Si Si O O Si O O O O O O O Si O Si O O O O O O O O O O Hf O O O O O O Hf Hf O Hf Hf Hf Hf O Hf O O Hf Hf Hf O O O O O O Hf Hf O O O O O O O Hf O O Hf O O O O O Hf O Hf O O O O O O O Hf O Hf O Hf Hf O O O Hf O Hf Hf Zr O O Dy O O O O O Dy Zr", "tags": "11100111110010101000110110011010100010101011100001110010100110110111010111121121121111111211121121112122112111212211122121112212122112112111221111111111111", "positions_angstrom": [[9.743, 0.751, 13.614], [4.472, 4.888, 10.636], [3.013, 7.998, 11.008], [3.596, 3.694, 6.733], [5.059, 10.08, 8.553], [7.523, 4.792, 12.048], [1.675, 7.407, 11.7], [9.788, 0.074, 12.178], [9.934, 2.355, 13.534], [4.38, 9.371, 14.191], [6.963, 6.134, 8.32], [6.933, 4.547, 8.611], [9.778, 9.454, 11.058], [4.485, 0.013, 5.342], [8.617, 4.499, 13.229], [4.47, 0.942, 7.856], [2.336, 1.909, 13.358], [0.477, 1.61, 8.0], [4.698, 9.013, 7.405], [1.615, 8.083, 7.191], [3.514, 4.088, 13.048], [10.168, 5.734, 9.474], [4.222, 6.594, 6.685], [0.081, 3.924, 11.514], [7.89, 3.754, 10.87], [10.227, 4.294, 7.342], [6.672, 10.283, 8.719], [4.335, 8.854, 11.293], [5.01, 1.943, 13.39], [5.058, 1.201, 6.339], [8.305, 0.322, 14.277], [3.952, 9.093, 5.941], [9.97, 10.38, 9.768], [4.401, 7.62, 5.405], [2.312, 8.982, 5.982], [0.42, 6.954, 7.119], [1.648, 7.356, 13.322], [8.428, 6.353, 7.617], [4.343, 3.427, 9.873], [5.656, 6.439, 7.428], [0.416, 8.314, 11.202], [4.059, 3.789, 8.28], [3.671, 2.455, 12.664], [3.541, 2.512, 10.994], [7.189, 3.241, 9.499], [4.502, 2.638, 5.888], [7.608, 0.792, 7.82], [0.862, 3.185, 7.817], [8.03, 2.126, 8.692], [7.191, 7.656, 10.97], [3.81, 0.091, 15.082], [0.719, 4.822, 10.325], [9.959, 5.845, 7.858], [2.048, 3.235, 6.716], [8.308, 8.786, 11.054], [10.395, 0.1, 8.253], [6.865, 7.211, 9.477], [1.39, 3.783, 9.243], [3.802, 5.15, 6.084], [4.451, 9.811, 9.997], [4.056, 9.685, 12.65], [8.996, 0.065, 7.391], [0.425, 4.912, 14.05], [4.558, 5.094, 12.262], [0.916, 9.347, 7.992], [10.174, 3.859, 13.067], [5.756, 2.623, 9.858], [5.768, 8.132, 11.554], [6.688, 1.162, 6.504], [1.647, 5.892, 11.087], [2.917, 7.122, 7.6], [7.767, 6.344, 11.716], [0.466, 5.67, 18.475], [8.913, 10.128, 18.881], [9.03, 7.472, 19.676], [6.696, 0.313, 23.507], [9.038, 5.914, 14.901], [5.544, 0.187, 17.179], [8.626, 6.09, 21.867], [9.136, 4.221, 16.166], [5.972, 9.267, 14.591], [9.89, 4.049, 21.126], [6.028, 6.298, 17.562], [8.132, 8.929, 15.142], [1.95, 7.014, 18.152], [0.8, 0.649, 19.194], [3.613, 10.35, 17.505], [7.788, 3.262, 17.568], [0.166, 2.388, 20.157], [5.223, 5.89, 22.376], [8.025, 4.996, 18.564], [5.546, 2.408, 20.559], [7.188, 6.71, 14.857], [3.536, 9.481, 22.335], [7.002, 0.081, 18.577], [10.282, 5.978, 20.538], [7.562, 7.668, 21.161], [3.297, 7.718, 19.902], [6.811, 2.096, 18.964], [9.511, 7.811, 14.17], [6.608, 4.891, 23.35], [2.234, 4.162, 16.063], [0.328, 7.59, 21.631], [5.456, 9.932, 22.316], [4.997, 7.155, 19.046], [6.56, 8.474, 19.392], [7.37, 2.756, 21.417], [6.01, 6.255, 20.555], [0.49, 2.086, 16.31], [1.583, 3.359, 18.818], [1.948, 2.553, 21.252], [9.343, 6.842, 16.593], [2.7, 0.624, 21.079], [6.021, 7.96, 22.487], [1.739, 6.856, 16.135], [8.025, 6.914, 18.002], [1.736, 10.276, 16.632], [6.341, 0.345, 20.699], [4.582, 4.176, 21.353], [4.06, 8.285, 17.489], [3.469, 6.621, 22.879], [2.885, 4.153, 20.188], [3.667, 0.27, 19.408], [10.146, 0.558, 17.462], [8.504, 9.347, 21.778], [9.848, 0.881, 21.222], [9.647, 2.682, 18.394], [8.86, 2.477, 23.456], [0.589, 0.191, 14.328], [1.796, 5.716, 20.844], [4.416, 1.367, 21.903], [0.489, 3.957, 17.18], [8.05, 1.18, 16.932], [8.138, 1.005, 22.337], [4.358, 5.546, 15.692], [10.224, 9.397, 20.389], [8.262, 4.132, 22.552], [5.998, 3.266, 16.472], [3.5, 5.51, 18.521], [4.355, 3.142, 19.034], [2.419, 7.748, 21.634], [1.414, 9.68, 21.383], [4.11, 3.869, 17.096], [2.069, 1.421, 15.259], [5.485, 7.288, 15.841], [4.096, 6.42, 12.977], [0.871, 8.414, 18.88], [0.889, 8.636, 15.124], [6.062, 4.605, 12.65], [9.674, 9.497, 16.264], [3.745, 8.026, 14.837], [3.528, 1.944, 16.655], [7.132, 8.488, 16.837], [5.975, 1.322, 15.284], [2.704, 5.852, 14.53]]}, "notes_on_the_results": {"known_limit": "Where our DFT code holds a lanthanide's 4f shell in the core, it uses pslibrary's PAW files with an added f projector. That projector was set by agreement with VASP, so a repeat in VASP isn't wholly independent. "}, "run_times": ["melt and quench of 2 cells with the learned potential PET-MAD, 64 runs (155 atoms): 1,913 to 5,503 s each on 4 vCPUs (AMD EPYC, Intel Xeon).", "r²SCAN relaxation in our DFT code, 128 runs (155 atoms): 96 to 713 s each on 16 vCPUs (AMD EPYC, Intel Xeon).", "HSE06 single point in our DFT code, 4 runs (155 atoms): 552 to 812 s each on 16 vCPUs (AMD EPYC)."]}